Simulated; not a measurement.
{"formula": "Yb5Pb3", "space_group": "P6_3/mcm", "property": "magnetic moments under pressure", "method": {"name": "r²SCAN, from cells of slightly less and more volume with the shape and atoms relaxed, at 0 K", "program": "dft", "known_error": "In our tests of r²SCAN on three strongly magnetic metals, the net moment's fall with pressure was within 12% of the measured one in two of them, but three times too small in YFe₂, and in 29 crystals whose d ln m/d ln V was 1 or more, another meta-GGA found no magnetic order in half, and typically differed by a factor of two in the rest."}, "notes": ["The values leave out spin–orbit coupling.", "The remaining notes are on the crystal's structure and ground state.", "r²SCAN binds trivalent Yb too weakly, by about 0.6 eV for each Yb atom beyond its usual error, and divalent YbCl₂ by 0.4, in our tests against measurement. It also puts Yb's filled 4f levels too high, which narrows the gap of a compound of divalent Yb or closes it."], "caution": "Some of these results are doubtful; see the notes after them.", "values": {"log_moment_slope_with_log_volume": null, "hydrostatic_bulk_modulus_GPa": 39.1}, "structure": {"cell": {"a": 9.199, "c": 6.812}, "sites": [["Yb", "4d", "1/3", "2/3", 0], ["Yb", "6g", 0.2742, 0, 0.25], ["Pb", "6g", 0.6223, 0, 0.25]], "relaxed_in": "r²SCAN", "starting_structure": "a measured one from the Crystallography Open Database"}, "ground_state": {"method": "r²SCAN", "program": "dft", "energy_above_hull_meV_per_atom": 0, "magnetic_order": "ferromagnetic", "kind_of_order_is_decided_in_this_method": false}, "notes_on_the_results": {"notes": ["With 2% less and more volume (steps of 0.02 in ln V), and the shape and atoms relaxed, in the same magnetic order, the pressure changes by +0.82 and −0.75 GPa, which is a bulk modulus of 39.1 GPa. Each 1% of volume changes a by 0.28% and c by 0.44%.", "Its elastic constants didn't settle whether the structure is mechanically stable, and these results are for it with its symmetry kept.", "The remaining notes are on the crystal's structure and ground state.", "Learned potentials relaxed some other structures of this formula and put them higher, and DFT didn't calculate them, so one may still be lower.", "The magnetic order is undecided, since the lowest states are too close to rank with confidence. DFT often gives a metal weak moments that the real one lacks, so this one's may not be real."]}, "run_times": {"this_property": ["r²SCAN relaxation in a fixed cell, 4 runs (16 atoms, 288 k-points, spin-polarised): from 4.2 min (1 step) to 20 min (3 steps) on 32 vCPUs, summing to 47 min.", "r²SCAN relaxation in a fixed cell (16 atoms, 288 k-points, spin-polarised, 2 steps): 5.2 min on 16 vCPUs (Intel Xeon).", "r²SCAN relaxation in a fixed cell, with its SCF unconverged (16 atoms, 288 k-points, spin-polarised): 5.1 min on 16 vCPUs (Intel Xeon).", "Together these used 28 vCPU-hours."]}}